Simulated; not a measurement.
{"formula": "Pd5PtCu4", "space_group": "P4/mmm", "property": "orbital make-up of the electronic states", "method": {"name": "r²SCAN, with Löwdin's projections of the states", "program": "our DFT code", "known_error": "In our tests on 61 crystals, our DFT code and VASP agreed within 0.05 eV on a centre and 1 point on a share nine times in ten, but another choice of orbitals often changes a share by 10 to 60% of itself, and typically moves a centre by 0.1 eV, or by 0.3 for an early metal's d and 0.7 for a metal's p."}, "notes": ["Our DFT code projects the states on free atoms' orbitals, made orthogonal by Löwdin's method, and our own script averages over energy, so counts and shares are approximate.", "A shell's centre is the mean energy of the middle 80% of its filled states, over all its element's atoms, and its marks are the means around their 10% and 90% points. Its count includes its share of the bonds, so a formally empty shell has one too.", "Energies are from the Fermi level, and states are counted down to −12 eV. A shell may have gaps between its marks, so its centre is a mean and needn't be a level. Weight in a distant band can pull a mark far out, and the centre too.", "Densities of states are of both spins, and are converged to about 5%, except beside narrow peaks and in dips. Those at the Fermi level are averaged over about 0.1 eV, so beside a steep edge they take in its tail.", "The rest of the states lies in shells that aren't named, such as most elements' outer s, or in no orbital, as between the atoms. Most metals' empty p shells aren't projected on, so their neighbours' counts and shares take in part of that weight.", "These states are calculated without spin–orbit coupling, which would split Pt 5d."], "caution": "The crystal's structure or ground state is in some doubt; see the notes after the results.", "structure": {"cell": {"a": 2.758, "c": 17.905}, "sites": [["Pd", "1a", 0, 0, 0], ["Pd", "2g", 0, 0, 0.1945], ["Pd", "2g", 0, 0, 0.3886], ["Pt", "1d", 0.5, 0.5, 0.5], ["Cu", "2h", 0.5, 0.5, 0.0972], ["Cu", "2h", 0.5, 0.5, 0.2914]], "relaxed_in": "r²SCAN", "starting_structure": "a calculated one from the Alexandria database"}, "values": {"filled_shells": {"Pd 4d": {"electrons_per_atom": 9.4, "centre_eV": -2.61, "lower_mark_eV": -4.7, "upper_mark_eV": -0.6}, "Pt 5d": {"electrons_per_atom": 9.0, "centre_eV": -3.03, "lower_mark_eV": -5.4, "upper_mark_eV": -0.5}, "Cu 3d": {"electrons_per_atom": 9.8, "centre_eV": -2.14, "lower_mark_eV": -3.8, "upper_mark_eV": -0.8}}, "states_at_the_fermi_level_per_eV_per_atom": 0.79, "mean_states_per_eV_per_atom_in_ranges_from_the_fermi_level": {"−1.5 to 0 eV": 1.92, "−0.3 to 0 eV": 1.16, "0 to 0.3 eV": 0.57, "0 to 1.5 eV": 0.32}, "shares_at_the_fermi_level_percent": {"Pd 4d": 51, "Pt 5d": 21, "Cu 3d": 15, "the rest": 14}, "states_at_the_fermi_level_per_eV_per_atom_of_its_element": {"Pd 4d": 0.8, "Pt 5d": 1.63, "Cu 3d": 0.29}}, "ground_state": {"method": "r²SCAN", "program": "our DFT code", "energy_above_hull_meV_per_atom": 21, "magnetic_order": "antiferromagnetic", "kind_of_order_is_decided_in_this_method": false}, "notes_on_the_results": {"notes": ["Within 1.5 eV of the Fermi level the density of states, per eV and atom and averaged over about 0.1 eV, is highest (2.71) at −1.20 eV. Within 1.5 eV of the Fermi level it is lowest (0.22) at the upper end of that range.", "The remaining notes are on the crystal's structure and ground state.", "The magnetic order is undecided, since the lowest states are too close to rank with confidence. DFT often gives a metal weak moments that the real one lacks, so this one's may not be real.", "The moments vanish in a run with spin–orbit coupling, so the magnetic order that is given may exist only without it."]}, "run_times": {"this_property": ["Our DFT code, r²SCAN single point with density of states (20 atoms, 507 k-points, 1,728-point k-mesh for the density of states, spin-polarised): 2.1 min on 16 vCPUs (AMD EPYC)."]}}